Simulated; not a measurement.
{"formula": "HgCr2S4", "space_group": "Fd-3m", "property": "lattice thermal conductivity", "of": {"temperature_K": 600}, "method": {"name": "the phonons' Boltzmann equation with three-phonon, four-phonon and isotope scattering but none by spins, and wave-like tunnelling between branches, on forces from r²SCAN", "program": "The DFT code, phono3py 4.13 and FourPhonon 1.3, with our own scripts for the force constants", "known_error": "In our test of r²SCAN near 300 K on 44 crystals that are bonded in three dimensions, it lay typically 13% above single crystals' measured values and 50% above polycrystals', and one in ten was off by a factor of 2. None of those was a metal or a magnet, or held hydrogen."}, "notes": ["The crystal is taken as perfectly ordered, and any mixing of its elements on one kind of site, as in a solid solution, would usually lower the conductivity, and greatly if their masses differ widely.", "The conductivity is a mean over directions, for the perfect lattice as it is at 0 K, whether or not that survives to this temperature.", "The force constants were fitted to the forces in 44 randomly displaced supercells, with Born charges found by perturbation theory with PBEsol+U, on the crystal as relaxed in that, with a U of 2.8 eV on Cr.", "The forces are those of the ferromagnetic state that was calculated, at 0 K. Heat that the spins carry is left out, and so is their scattering of phonons. That scattering would lower the lattice's part, above all where the spins are disordered. In our test at 300 K, MnF₂, MnO and MnTe, and NiO and Fe₂O₃ with a U, came out at 0.7 to 1.4 times their measured conductivities, but Cr₂O₃ at 3.4 times.", "The strongest bonds set the cubic forces' share, which says little of a loosely held atom.", "The carriers' medians are weighted by the heat that each mode carries, and that of the free path needn't be the product of the other two. These medians follow whichever modes still carry the heat, so more scattering can raise them.", "Branches are counted from the lowest at each wavevector.", "The phonons' mesh has 729 wavevectors, and a listed mode's share of the heat is that of all its equivalent wavevectors together. The modes nearest Γ also stand for the longer waves that the mesh misses, so their shares, and those of the lowest frequencies, depend on the mesh.", "Tunnelling between branches is in the conductivity, and is left out of the shares of the heat and of the medians.", "The heat capacity and the diffusivity too are the vibrations' alone.", "Wavevectors q are in the reciprocal axes of the conventional cell.", "The values leave out spin–orbit coupling.", "The remaining notes are on the crystal's structure and ground state.", "r²SCAN can choose the wrong magnetic order, or give one to a crystal that really has none."], "caution": "The crystal's structure or ground state is in some doubt; see the notes after the results.", "values": {"conductivity_W_per_m_K": 2.9, "isotopically_pure_conductivity_W_per_m_K": 2.9, "conductivity_in_100_nm_grains_W_per_m_K": 2.2, "frequency_below_which_heat_is_carried_in_100_nm_grains_cm-1": {"50%": 134, "90%": 212}, "percent_of_heat_by_the_lowest_three_branches_in_100_nm_grains": 33, "lattice_thermal_diffusivity_mm2_per_s": 1.4, "isochoric_heat_capacity_MJ_per_m3_K": 2.06, "heat_carriers": {"median_free_path_nm": 7.3, "median_speed_km_per_s": 2.2, "median_lifetime_ps": 4.5, "percent_of_heat_capacity_that_carries_half_the_heat": 2.3}, "frequency_below_which_heat_is_carried_cm-1": {"50%": 91, "90%": 197}, "percent_of_heat_by_frequency_cm-1": {"0 to 25": 17, "25 to 50": 28, "50 to 75": 3, "75 to 100": 3, "100 to 125": 5, "125 to 150": 13, "150 to 175": 13, "175 to 200": 8, "200 to 225": 4, "225 to 250": 3, "over 250": 3}, "percent_of_heat_by_branch": {"1": 17, "2": 17, "3": 14, "4": 0, "5": 0, "6": 0, "7 to 42": 51}, "modes_that_carry_the_most_heat": [{"branch": 3, "at": "q = (1/9, 1/9, 1/9)", "equivalent_wavevectors": 8, "frequency_cm-1": 32, "speed_km_per_s": 4.5, "lifetime_ps": 30, "percent_of_heat": 7.5}, {"branch": 1, "at": "q = (1/9, 1/9, 1/9)", "equivalent_wavevectors": 8, "frequency_cm-1": 15, "speed_km_per_s": 2.2, "lifetime_ps": 74, "percent_of_heat": 4.5}, {"branch": 2, "at": "q = (1/9, 1/9, 1/9)", "equivalent_wavevectors": 8, "frequency_cm-1": 15, "speed_km_per_s": 2.2, "lifetime_ps": 74, "percent_of_heat": 4.5}, {"branch": 3, "at": "q = (2/9, 0, 0)", "equivalent_wavevectors": 6, "frequency_cm-1": 33, "speed_km_per_s": 4.2, "lifetime_ps": 26, "percent_of_heat": 3.9}, {"branch": 1, "at": "q = (2/9, 0, 0)", "equivalent_wavevectors": 6, "frequency_cm-1": 20, "speed_km_per_s": 2.5, "lifetime_ps": 63, "percent_of_heat": 3.5}, {"branch": 2, "at": "q = (2/9, 0, 0)", "equivalent_wavevectors": 6, "frequency_cm-1": 20, "speed_km_per_s": 2.5, "lifetime_ps": 63, "percent_of_heat": 3.5}, {"branch": 1, "at": "q = (1/3, 1/9, 1/9)", "equivalent_wavevectors": 24, "frequency_cm-1": 28, "speed_km_per_s": 2.2, "lifetime_ps": 19, "percent_of_heat": 2.5}, {"branch": 2, "at": "q = (1/3, 1/9, 1/9)", "equivalent_wavevectors": 24, "frequency_cm-1": 30, "speed_km_per_s": 2.0, "lifetime_ps": 20, "percent_of_heat": 2.1}], "heat_capacity_weighted_anharmonic_linewidth_percent_of_frequency": 2.4, "cubic_forces_at_classical_thermal_displacements_percent_of_harmonic": 24, "four_phonon_percent_of_heat_carrying_phonons_scattering": 15, "tunnelling_percent_of_conductivity": 12}, "structure": {"origin_choice": 2, "cell": {"a": 10.295}, "sites": [["Hg", "8a", 0.125, 0.125, 0.125], ["Cr", "16d", 0.5, 0.5, 0.5], ["S", "32e", 0.2658, 0.2658, 0.2658]], "relaxed_in": "r²SCAN", "starting_structure": "a calculated one from the Materials Project"}, "ground_state": {"method": "r²SCAN", "program": "dft", "energy_above_hull_meV_per_atom": 0, "magnetic_order": "ferromagnetic"}, "notes_on_the_results": {"notes": ["The conductivity would be 16% higher without four-phonon scattering, and unchanged in the relaxation-time approximation.", "Our own correction for the longest sound waves, which phono3py's mesh samples poorly, gives 11% of the conductivity.", "The grains' walls are taken to scatter every phonon. The conductivity in grains includes 0.33 W/(m K) of tunnelling, which was calculated again with the walls' scattering added to the modes' widths.", "Tunnelling isn't calculated again for the mean values without four-phonon scattering and with one isotope of each element, but is held at 0.34 W/(m K).", "By the fitted force constants, the lowest optical mode at Γ is 64 cm⁻¹, with 97% of its kinetic energy on Hg; and the lowest mode of the waves that double the cell, at L, is 46 cm⁻¹, moving the atoms mostly across the wavevector, with 75% of its kinetic energy on Hg, 14% on S and 11% on Cr. A mode can be low because its atoms are heavy, so these shares needn't show which atom is held most loosely.", "A separate calculation of its harmonic spectrum, by frozen waves, found no imaginary mode at its own wavevectors.", "The remaining notes are on the crystal's structure and ground state.", "The gap depends on the magnetic order: on the k-points of the final runs in r²SCAN, an order with opposed spins at +12.2 meV per Cr has a gap about 0.8 eV wider than the given order's.", "Without a U, the gap in r²SCAN of a compound with moments on an open d shell can be several times too narrow."]}, "run_times": {"this_property": ["Drawing of randomly displaced supercells: 1 s on 4 vCPUs (AMD EPYC).", "r²SCAN single point, 48 runs (spin-polarised): from 32 s (56 atoms, 16 k-points) to 3.2 min (70 atoms, 50 k-points) on 16 vCPUs (AMD EPYC), summing to 47 min.", "PBEsol+U single point, 14 runs (14 atoms, spin-polarised): from 6 s (3×3×3 k-mesh, light settings) to 30 s (4×4×4 k-mesh) on 4 vCPUs (Intel Xeon), summing to 3.3 min.", "PBEsol+U search for the lowest filling of the orbitals, 2 runs (14 atoms, 2×2×2 k-mesh, spin-polarised, light settings): 5 s each on 4 vCPUs (Intel Xeon).", "PBEsol+U relaxation (14 atoms, 4×4×4 k-mesh, spin-polarised, 5 steps): 17 s on 4 vCPUs (Intel Xeon).", "PBEsol+U single point with band energies, 2 runs (14 atoms, 5×5×5 k-mesh, spin-polarised): 8 s (bands at 2 k-points) and 18 s (bands at 33 k-points) on 4 vCPUs (Intel Xeon).", "PBEsol+U DFPT permittivity and Born charges with their ground state (14 atoms, 5×5×5 k-mesh, 10×10×10 k-mesh for the field's response in a reduced basis, spin-polarised): 2.9 min on 16 vCPUs (Intel Xeon).", "PBEsol+U DFPT permittivity and Born charges with their ground state (14 atoms, 8×8×8 k-mesh, 12×12×12 k-mesh for the field's response in a reduced basis, spin-polarised): 2.3 min on 32 vCPUs (AMD EPYC).", "phono3py and FourPhonon, phonon Boltzmann transport with three-phonon scattering and randomly sampled four-phonon processes, after a fit of force constants to given forces (14 atoms, 729 three-phonon q-points): 81 s on 16 vCPUs (AMD EPYC).", "Together these used 15 vCPU-hours."]}}